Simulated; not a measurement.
{"formula": "SbSI", "space_group": "Pnma", "property": "relaxed structure and ground state", "method": {"name": "PBE", "program": "VASP 6.6.1", "in_general": "The crystal is relaxed with density functional theory in VASP, a plane-wave PAW code, using PBE, a GGA functional, with spin. DFT starts from a learned potential's guess (PET-MAD or PET-OMat) where that lies near the starting structure, and from the starting structure too where the guess goes far. A few collinear magnetic orders are tried wherever a moment survives, and the relaxation keeps the starting symmetry unless such an order lowers it. All this is at 0 K, for perfectly ordered crystals, without zero-point energy, spin–orbit coupling, a Hubbard U or long-range dispersion forces. VASP gives the energies, forces and stresses, and our own optimiser moves the atoms and the cell, with the stress corrected for the finite cutoff.", "caveats": ["Spin–orbit coupling, which is left out, may narrow this gap. In our tests on 207 iodides, pooled over methods from PBE and r²SCAN to hybrids and G₀W₀, it took 0.2 eV off the gap in the median, and up to 0.5."]}, "structure": {"cell": {"a": 9.1, "b": 4.12, "c": 10.993}, "sites": [["Sb", "4c", 0.0944, 0.25, 0.1251], ["S", "4c", 0.346, 0.25, 0.4701], ["I", "4c", 0.0352, 0.25, 0.6899]], "relaxed_in": "PBE", "starting_structure": "a measured one from the Crystallography Open Database", "before_relaxation": {"space_group": "Pnma", "cell": {"a": 8.52, "b": 4.1, "c": 10.13}, "sites": [["Sb", "4c", 0.1189, 0.25, 0.1243], ["S", "4c", 0.3404, 0.25, 0.4502], ["I", "4c", 0.008, 0.25, 0.6724]]}}, "values": {"volume_Å3_per_atom": 34.34, "density_g_per_cm3": 4.52, "formation_energy_eV_per_atom": -0.315, "band_gap_eV": 1.64, "least_direct_gap_eV": 1.78, "magnetic_order": "none"}, "measured": ["Measured at an unlisted temperature: a = 8.520 Å, b = 4.100 Å and c = 10.130 Å (Kikuchi et al., Journal of the Physical Society of Japan 23, 337, 1967; COD 1537520). The relaxed volume is 16.5% larger. In the measured cell, the relaxed fractional coordinates put every atom within 0.30 Å of its measured place."], "notes_on_the_results": {"notes": ["Relaxed SbSI: space group Pnma, 12 atoms in the primitive cell, 34.34 Å³ per atom, 4.52 g/cm³", "Neighbours: Sb has 3 S (1 at 2.49 and 2 at 2.73 Å) and 2 I at 3.13 Å. S has 3 Sb (1 at 2.49 and 2 at 2.73 Å). I has 2 Sb at 3.13 Å (82° apart). The shortest Sb–Sb distance is 3.84 Å.", "The strongest bonds, judged by their lengths, form chains, and the shortest contact between those is S–I at 3.72 Å.", "Formation energy: −0.315 eV per atom, from rhombohedral Sb (space group R-3m), orthorhombic S₈ (space group Fddd) and solid I₂ (space group Cmce).", "Magnetism: no moments survive from a start with parallel spins.", "Band gap (PBE): 1.64 eV, indirect, from a point near k = (0.47, 0.14, 0) to the zone-boundary point k = (0.5, 0, 0.5). The least direct gap is 1.78 eV, at a point near k = (0.22, 0, 0.33). Spin–orbit coupling, which is left out, may narrow this gap. In our tests on 207 iodides, pooled over methods from PBE and r²SCAN to hybrids and G₀W₀, it took 0.2 eV off the gap in the median, and up to 0.5. Here k is in the reciprocal axes of the conventional cell."]}, "run_times": {"this_calculation": ["VASP, PBE single point (12 atoms, 16 k-points, spin-polarised, light settings): 38 s on 16 vCPUs (Intel Xeon).", "The learned potential PET-OMat, finite-difference Hessian to precondition DFT's relaxation, 2 runs (12 atoms): 8 to 11 s each on 4 vCPUs.", "VASP, PBE relaxation, 2 runs (12 atoms, 5 steps): 3.2 min (16 k-points) and 5.2 min (60 k-points) on 16 vCPUs (AMD EPYC).", "VASP, PBE single point with band energies (12 atoms, 36 k-points, bands at 127 k-points): 5.3 min on 16 vCPUs (AMD EPYC).", "Together these used 3.8 vCPU-hours."]}}